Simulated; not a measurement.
{"formula": "MgIn2S4", "space_group": "R-3m", "property": "electric field gradients and quadrupole couplings", "method": {"name": "r²SCAN+rVV10", "program": "dft", "known_error": "In our tests on 74 crystals, 83 quadrupole couplings of various elements lay typically 10% from the measured ones, and within 25% four times in five, though small ones can be far off."}, "notes": ["The gradients are for atoms at rest. Vzz is the tensor's principal value of largest size. A coupling is the size of eQVzz/h, for the isotope's tabulated quadrupole moment Q (Stone, IAEA, INDC(NDS)-0833, 2021). A site's number counts its element's sites in the structure's order.", "Spin–orbit coupling is left out, which can move the gradients at and beside In. In our tests it moved some heavy elements' by next to nothing, and Bi's in Bi₂Se₃ by over half.", "The remaining notes are on the crystal's structure and ground state.", "The gap in r²SCAN+rVV10 is typically 20 to 30% too narrow, by our tests."], "structure": {"cell": {"a": 3.895, "c": 37.838}, "sites": [["Mg", "3a", 0, 0, 0], ["In", "6c", 0, 0, 0.2363], ["S", "6c", 0, 0, 0.1266], ["S", "6c", 0, 0, 0.2992]], "relaxed_in": "r²SCAN+rVV10", "starting_structure": "a calculated one from the Alexandria database"}, "values": {"sites": {"Mg": {"Vzz_1e21_V_per_m2": 0.26, "asymmetry": 0.0, "isotope": "25Mg", "quadrupole_coupling_size_MHz": 1.26, "highest_NQR_line_MHz": 0.378}, "In": {"Vzz_1e21_V_per_m2": -11.3, "asymmetry": 0.0, "Vzz_axis": "along c (towards a neighbouring S)", "isotope": "115In", "quadrupole_coupling_size_MHz": 211, "highest_NQR_line_MHz": 35.2}, "S1": {"Vzz_1e21_V_per_m2": -5.76, "asymmetry": 0.0, "isotope": "33S", "quadrupole_coupling_size_MHz": 9.66, "highest_NQR_line_MHz": 4.83}, "S2": {"Vzz_1e21_V_per_m2": 12.5, "asymmetry": 0.0, "isotope": "33S", "quadrupole_coupling_size_MHz": 20.9, "highest_NQR_line_MHz": 10.5}}}, "ground_state": {"method": "r²SCAN+rVV10", "program": "dft", "energy_above_hull_meV_per_atom": 38, "magnetic_order": "none"}, "notes_on_the_results": {"notes": ["By Löwdin's projections, In's p orbital along the axis of Vzz holds 0.55 electrons, and the two across it 0.49 each on average. These counts move charge from anions to cations, so they compare only between sites with like neighbours, and to about 0.03 electron. In our tests an imbalance of under 0.2 electron followed the gradient poorly.", "The remaining notes are on the crystal's structure and ground state.", "The crystal lies 38 meV per atom above another structure of this formula, one from the Materials Project in space group Fd-3m."]}, "run_times": {"this_property": ["r²SCAN+rVV10 single point with electric field gradients (7 atoms, 256 k-points): 16 s on 4 vCPUs (Intel Xeon).", "r²SCAN+rVV10 single point (7 atoms, 256 k-points): 14 s on 4 vCPUs (Intel Xeon).", "Together these used 2.0 vCPU-minutes."]}}